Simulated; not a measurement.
{"material": "amorphous P₂Si₂O₉ on GaN", "family": "amorphous insulators on GaN and silicon carbide", "design": {"channel": "GaN", "host": "P", "guest": "Si", "share": 0.5, "nitrogen": 0}, "what": "one cell of amorphous P₂Si₂O₉", "formula": "O81P18Si18", "method": "Quenched from the melt with the learned potential PET-MAD, which also gave the vibrations, and relaxed with its cell in r²SCAN (our DFT code). The gap with vibrations is from one snapshot, so its difference from the gap at rest is noisy. A gap is at Γ. It passes over one filled level for every 20 anions, and up to as many empty ones that are spread over fewer than ten atoms. The optical permittivity is from r²SCAN in VASP.", "check_against_measurements": {"summary": "Barriers for holes were compared with 18 photoemission values from three groups, mostly of simple oxides on GaN. A change of insulator within one group's values was 0.63 eV off, against 1.03 eV for predicting no change, but among the metal oxides alone it was hardly better than predicting no change. Barriers for electrons failed the same check (1.6 eV off, no better than no change), and oxynitrides, the interface's own dipole and the other properties are unchecked.", "properties": {"barrier for holes": {"bar": "missed, with an error in a change of 0.63 eV, where 0.5 was allowed and predicting no change gives 1.03", "least_change_taken_as_resolved": "0.65 eV"}}, "failed": {"barrier for electrons": "an error in a change of 1.63 eV, against a bar of 0.50 and 1.60 for predicting no change"}}, "known_limit": "Against 12 measured cases on GaN and SiC, ten of this method's conduction edges were within about 0.8 eV, as often high as low. MgO's was about 3 eV too low, and that of an oxide of Al and Ti 1.5 eV too high. So a change in the barrier for electrons between insulators was no better than predicting none.", "caveats": ["By our own rule, a cell is partly crystallised if its cations' strongest Bragg peak is over half a perfect crystal's. Glassy ones have 0.15 to 0.4 of it, and some lie between.", "The hybrid's gaps of these glasses can miss those of real films by about 2 eV either way. Silica's is 9.9 eV against a measured 8.9 (Afanas'ev and Stesmans, 2000), and MgO's barriers on GaN are 2.3 eV for holes and 0.1 for electrons, against a measured 1.2 and 2.8 (Supardan and colleagues, 2019)."], "quench_ps": 13.8, "partly_crystallised": false, "density_g_cm3": 2.17, "optical_permittivity_zz": 2.093, "gap_ev": {"r2scan": 5.349, "hse06": 6.455, "dielectric_dependent_pbe0": 9.633, "dielectric_dependent_pbe0_with_vibrations": 9.482}, "cations": {"P": {"anions_around": 4.0, "median_bond_angstrom": 1.566}, "Si": {"anions_around": 4.056, "median_bond_angstrom": 1.627}}, "largest_force_left_ev_angstrom": 0.06, "structure_from_learned_potential": {"lattice_angstrom": [[12.143, 0.0, 0.0], [0.0, 12.143, 0.0], [0.0, 0.0, 12.143]], "sites_fractional": [["P", 0.8353, 0.2096, 0.4839], ["O", 0.4244, 0.6992, 0.7131], ["P", 0.3567, 0.5823, 0.9305], ["O", 0.045, 0.992, 0.3602], ["O", 0.8696, 0.6572, 0.3391], ["O", 0.3079, 0.72, 0.5346], ["O", 0.5591, 0.4239, 0.2461], ["Si", 0.8916, 0.3099, 0.873], ["O", 0.9579, 0.3577, 0.3369], ["P", 0.2562, 0.0691, 0.1609], ["O", 0.4528, 0.3026, 0.3642], ["O", 0.5377, 0.2333, 0.5317], ["O", 0.7709, 0.3283, 0.8147], ["O", 0.7246, 0.6224, 0.9293], ["Si", 0.6408, 0.8632, 0.9194], ["O", 0.8695, 0.0452, 0.2542], ["O", 0.239, 0.6343, 0.9045], ["O", 0.3371, 0.3346, 0.7036], ["O", 0.3841, 0.2831, 0.9394], ["O", 0.8133, 0.2697, 0.1904], ["O", 0.8887, 0.2643, 0.5818], ["O", 0.5021, 0.2344, 0.1719], ["O", 0.108, 0.3742, 0.1909], ["O", 0.7799, 0.6556, 0.1389], ["O", 0.9602, 0.4232, 0.8891], ["P", 0.1018, 0.5028, 0.1595], ["O", 0.8322, 0.6415, 0.7488], ["O", 0.3046, 0.0996, 0.8716], ["P", 0.3666, 0.1681, 0.9634], ["Si", 0.6062, 0.1159, 0.9732], ["O", 0.96, 0.9395, 0.747], ["O", 0.0084, 0.5567, 0.227], ["Si", 0.3349, 0.5188, 0.1756], ["O", 0.4442, 0.092, 0.4158], ["O", 0.2881, 0.8979, 0.9277], ["O", 0.5749, 0.0243, 0.591], ["Si", 0.8338, 0.3534, 0.2936], ["Si", 0.0074, 0.259, 0.6658], ["O", 0.3615, 0.3887, 0.2043], ["O", 0.5778, 0.3752, 0.7543], ["O", 0.0976, 0.5168, 0.0408], ["P", 0.2922, 0.433, 0.7523], ["P", 0.9648, 0.0813, 0.3156], ["O", 0.0221, 0.1147, 0.6468], ["Si", 0.5552, 0.5584, 0.2255], ["O", 0.4261, 0.5895, 0.2421], ["O", 0.4729, 0.0981, 0.9928], ["O", 0.787, 0.4706, 0.2653], ["Si", 0.6805, 0.6639, 0.0507], ["O", 0.6463, 0.6182, 0.3024], ["P", 0.7607, 0.2711, 0.0716], ["O", 0.1306, 0.0381, 0.1441], ["O", 0.6932, 0.159, 0.0666], ["P", 0.142, 0.6877, 0.8319], ["Si", 0.0468, 0.4604, 0.7927], ["Si", 0.3339, 0.8469, 0.4976], ["Si", 0.6252, 0.146, 0.5819], ["Si", 0.4991, 0.9195, 0.5653], ["P", 0.5336, 0.7556, 0.7377], ["O", 0.2335, 0.8968, 0.4291], ["O", 0.5838, 0.5871, 0.0987], ["Si", 0.7764, 0.6044, 0.2631], ["Si", 0.072, 0.3034, 0.2982], ["P", 0.0042, 0.6418, 0.3411], ["O", 0.1833, 0.1012, 0.4822], ["O", 0.6142, 0.2073, 0.8782], ["O", 0.2859, 0.5348, 0.6659], ["O", 0.7786, 0.2914, 0.4039], ["O", 0.0365, 0.5729, 0.4353], ["O", 0.7405, 0.13, 0.5116], ["O", 0.6741, 0.1968, 0.6933], ["O", 0.3401, 0.7591, 0.0828], ["O", 0.2767, 0.1132, 0.2694], ["O", 0.4511, 0.6554, 0.9214], ["O", 0.6468, 0.9928, 0.9397], ["O", 0.3331, 0.2456, 0.5117], ["O", 0.3429, 0.5238, 0.0425], ["Si", 0.1355, 0.9816, 0.4603], ["O", 0.2075, 0.7261, 0.7254], ["O", 0.164, 0.3004, 0.3913], ["O", 0.2848, 0.1525, 0.066], ["O", 0.5674, 0.8218, 0.6349], ["O", 0.0563, 0.7462, 0.3094], ["O", 0.6376, 0.7906, 0.0301], ["O", 0.371, 0.9195, 0.61], ["O", 0.0883, 0.7798, 0.8854], ["O", 0.0769, 0.9357, 0.5719], ["O", 0.1527, 0.8523, 0.0757], ["O", 0.6231, 0.6672, 0.756], ["O", 0.1663, 0.9951, 0.7442], ["O", 0.8633, 0.2513, 0.9928], ["O", 0.3675, 0.485, 0.8457], ["O", 0.0641, 0.5944, 0.7928], ["O", 0.0366, 0.1763, 0.2657], ["O", 0.9639, 0.2307, 0.7948], ["P", 0.2804, 0.8571, 0.0515], ["P", 0.4378, 0.2067, 0.4511], ["O", 0.2121, 0.5475, 0.2154], ["O", 0.1108, 0.015, 0.9483], ["O", 0.1282, 0.2738, 0.6013], ["O", 0.5326, 0.8381, 0.8352], ["P", 0.4713, 0.3292, 0.2375], ["O", 0.1773, 0.4219, 0.8092], ["P", 0.7448, 0.6824, 0.8175], ["P", 0.6529, 0.2881, 0.7851], ["Si", 0.3041, 0.6662, 0.6552], ["P", 0.0734, 0.9558, 0.0566], ["O", 0.4615, 0.8604, 0.4488], ["O", 0.9577, 0.9356, 0.0712], ["O", 0.9282, 0.14, 0.4322], ["O", 0.0024, 0.3993, 0.685], ["P", 0.0445, 0.9961, 0.6843], ["O", 0.3205, 0.9602, 0.1256], ["O", 0.6984, 0.3704, 0.0454], ["Si", 0.1993, 0.2307, 0.5001], ["Si", 0.2155, 0.9982, 0.8666], ["O", 0.7416, 0.8102, 0.8448]]}, "structure_after_r2scan": {"lattice_angstrom": [[11.997, -0.253, -0.497], [-0.253, 11.96, 0.258], [-0.497, 0.258, 12.612]], "sites_fractional": [["P", 0.8312, 0.2041, 0.4662], ["O", 0.4388, 0.6816, 0.7194], ["P", 0.3482, 0.5848, 0.9372], ["O", 0.0378, 0.9847, 0.3713], ["O", 0.8912, 0.6441, 0.3506], ["O", 0.3103, 0.7067, 0.5402], ["O", 0.5629, 0.4179, 0.2558], ["Si", 0.9023, 0.302, 0.8624], ["O", 0.9605, 0.3538, 0.3411], ["P", 0.2368, 0.0634, 0.1579], ["O", 0.439, 0.3082, 0.3732], ["O", 0.5439, 0.2365, 0.5332], ["O", 0.7768, 0.3291, 0.8111], ["O", 0.7414, 0.6281, 0.9491], ["Si", 0.6485, 0.8656, 0.9214], ["O", 0.8698, 0.0337, 0.2436], ["O", 0.2246, 0.6145, 0.8981], ["O", 0.3503, 0.3255, 0.7351], ["O", 0.3865, 0.2929, 0.9677], ["O", 0.8346, 0.2747, 0.174], ["O", 0.8929, 0.2677, 0.5552], ["O", 0.4963, 0.2218, 0.2033], ["O", 0.1079, 0.373, 0.2042], ["O", 0.7949, 0.6712, 0.1522], ["O", 0.9786, 0.4157, 0.8726], ["P", 0.1013, 0.504, 0.1689], ["O", 0.8518, 0.6552, 0.7833], ["O", 0.3022, 0.1172, 0.876], ["P", 0.3704, 0.1727, 0.9744], ["Si", 0.6104, 0.1208, 0.9622], ["O", 0.9537, 0.9317, 0.7402], ["O", 0.0199, 0.556, 0.2392], ["Si", 0.3382, 0.5164, 0.1713], ["O", 0.4215, 0.096, 0.4326], ["O", 0.2576, 0.9168, 0.942], ["O", 0.5792, 0.0215, 0.5953], ["Si", 0.8385, 0.35, 0.2794], ["Si", 0.0038, 0.2543, 0.6564], ["O", 0.3612, 0.384, 0.2027], ["O", 0.5869, 0.3715, 0.7243], ["O", 0.0775, 0.5175, 0.0547], ["P", 0.3021, 0.4261, 0.766], ["P", 0.9594, 0.0731, 0.3174], ["O", 0.0039, 0.1108, 0.6361], ["Si", 0.5681, 0.5535, 0.224], ["O", 0.4401, 0.5903, 0.2277], ["O", 0.4803, 0.1041, 0.9935], ["O", 0.7927, 0.4695, 0.251], ["Si", 0.694, 0.6671, 0.0598], ["O", 0.6633, 0.6146, 0.3023], ["P", 0.7807, 0.2779, 0.0552], ["O", 0.1066, 0.0642, 0.1201], ["O", 0.7018, 0.1678, 0.0531], ["P", 0.146, 0.6828, 0.8136], ["Si", 0.0549, 0.4541, 0.7764], ["Si", 0.3304, 0.8388, 0.5071], ["Si", 0.6314, 0.1456, 0.5824], ["Si", 0.5026, 0.9125, 0.5725], ["P", 0.5474, 0.7489, 0.7417], ["O", 0.2227, 0.8921, 0.4481], ["O", 0.6002, 0.5794, 0.1025], ["Si", 0.7924, 0.6046, 0.2674], ["Si", 0.074, 0.3023, 0.3091], ["P", 0.0281, 0.6442, 0.3447], ["O", 0.1829, 0.1005, 0.4943], ["O", 0.6101, 0.2083, 0.8615], ["O", 0.2904, 0.5215, 0.6719], ["O", 0.7735, 0.2778, 0.3753], ["O", 0.0775, 0.5808, 0.4375], ["O", 0.7335, 0.1313, 0.5064], ["O", 0.6874, 0.1905, 0.6927], ["O", 0.2551, 0.7441, 0.0722], ["O", 0.2594, 0.1043, 0.2637], ["O", 0.4325, 0.6756, 0.9392], ["O", 0.6454, 0.997, 0.9337], ["O", 0.3386, 0.2539, 0.5298], ["O", 0.3337, 0.5185, 0.0428], ["Si", 0.1304, 0.9784, 0.4735], ["O", 0.2266, 0.7208, 0.7243], ["O", 0.1669, 0.3028, 0.406], ["O", 0.295, 0.1321, 0.0679], ["O", 0.5776, 0.8137, 0.6397], ["O", 0.0677, 0.754, 0.3034], ["O", 0.6439, 0.7909, 0.0297], ["O", 0.3781, 0.905, 0.6181], ["O", 0.0938, 0.7754, 0.8569], ["O", 0.0696, 0.9327, 0.5789], ["O", 0.0897, 0.877, 0.045], ["O", 0.6393, 0.6656, 0.7735], ["O", 0.1596, 0.0085, 0.7443], ["O", 0.8791, 0.2511, 0.9839], ["O", 0.3744, 0.4927, 0.8567], ["O", 0.0687, 0.5897, 0.7617], ["O", 0.0367, 0.1727, 0.2802], ["O", 0.9597, 0.2241, 0.7812], ["P", 0.22, 0.8564, 0.048], ["P", 0.4309, 0.2123, 0.4631], ["O", 0.2219, 0.5477, 0.2141], ["O", 0.0935, 0.0527, 0.9275], ["O", 0.1325, 0.2675, 0.6102], ["O", 0.543, 0.8342, 0.8296], ["P", 0.4675, 0.3234, 0.2515], ["O", 0.1833, 0.4118, 0.8077], ["P", 0.7623, 0.6905, 0.8412], ["P", 0.6587, 0.2855, 0.7705], ["Si", 0.3127, 0.6548, 0.659], ["P", 0.0378, 0.9975, 0.0261], ["O", 0.4548, 0.8601, 0.459], ["O", 0.9179, 0.9989, 0.0235], ["O", 0.9122, 0.1236, 0.4241], ["O", 0.0038, 0.3949, 0.6718], ["P", 0.0359, 0.9935, 0.6804], ["O", 0.2695, 0.9389, 0.1401], ["O", 0.7237, 0.3806, 0.0243], ["Si", 0.2018, 0.2317, 0.5153], ["Si", 0.2022, 0.0202, 0.8673], ["O", 0.7543, 0.8195, 0.8621]]}, "run_times": ["r²SCAN and HSE06 on the channel's crystal in our DFT code (4 atoms): 11 s on 16 vCPUs (Intel Xeon).", "melt, quench and vibrations of the glass with PET-MAD, 6 runs (117 atoms): 1,514 to 3,008 s each on 4 vCPUs (AMD EPYC, Intel Xeon).", "r²SCAN relaxation of the glass in our DFT code, 6 runs (117 atoms): 183 to 1,057 s each on 16 vCPUs (AMD EPYC).", "levels of the glass in our DFT code, once with HSE06 and twice with dielectric-dependent PBE0, 6 runs (117 atoms): 254 to 480 s each on 16 vCPUs (AMD EPYC).", "melt and quench of the insulator on the channel with PET-MAD, 10 runs (294 atoms): 775 to 1,729 s each on 16 vCPUs (AMD EPYC, Intel Xeon).", "r²SCAN relaxation of the stack in our DFT code, 10 runs (384 atoms): 437 to 1,149 s each on 16 vCPUs (AMD EPYC, Intel Xeon)."]}